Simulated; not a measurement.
{"formula": "La5YN4", "space_group": "C2/m", "property": "relaxed structure and formation energy", "method": {"name": "r²SCAN", "program": "dft", "known_error": "On compounds other than oxides and halides in our tests, it missed measured formation enthalpies by 0.06 eV per atom and volumes by 1.6% on average. Its competing phases and elements may have used any of our builds. Put on one zero, their energies agreed within 0.13 meV per atom in nine of ten, but about one magnetic run in fifty ended in another state."}, "notes": ["A learned potential took the relaxation's first steps, and DFT finished it. No distortion of lower symmetry was looked for, except any that an order of spins or orbitals brings, so the crystal may be unstable against one.", "The hull is built from a list of measured and predicted phases of these elements, in the same method. Most of those were relaxed by a learned potential and then loosely by DFT, which in a few left the potential's cell as it was.", "In our tests the cohesive energies of 22 transition metals missed by 0.4 eV per atom on average, and a compound carries its elements' errors in proportion.", "The states at the Fermi level are averaged over about 0.1 eV.", "A label such as La1 counts that element's sites, in the structure's order.", "The formation energy is relative to double hcp La, hcp Y (ferromagnetic in r²SCAN, unlike the real metal; the moments lower that metal by about 40 meV per Y atom) and N₂ molecules.", "Our list of phases has no other structure of this formula, so none was compared."], "caution": "Some of these results are doubtful; see the notes after them.", "values": {"formation_energy_eV_per_atom": -1.262, "energy_above_hull_meV_per_atom": 65, "cohesive_energy_eV_per_atom": 5.55, "band_gap_eV": 0.0, "states_at_fermi_level_per_eV_per_atom": 0.44, "unenhanced_sommerfeld_coefficient_mJ_per_K2_per_mol_of_atoms": 1.03, "density_g_per_cm3": 6.42, "volume_Å3_per_atom": 21.72, "magnetic_order": "ferromagnetic", "kind_of_order_is_decided_in_this_method": false, "net_moment_μB_per_formula_unit": 0.24, "dimensions_of_bonding": 3, "is_polar": false, "nearest_neighbours_Å": {"La–N": 2.43, "Y–N": 2.48}, "neighbours": {"La1": "4 N at 2.73 Å, 10 La (2 at 3.64, 4 at 3.66 and 4 at 3.76 Å) and 2 Y at 3.79 Å", "La2": "4 N (2 at 2.52, 1 at 2.55 and 1 at 2.84 Å), 9 La at 3.47 to 3.83 Å and 2 Y at 3.57 Å", "La3": "3 N (1 at 2.43 and 2 at 2.50 Å), 7 La at 3.47 to 3.83 Å and 2 Y at 3.50 Å", "Y": "6 N (2 at 2.48 and 4 at 2.53 Å), 10 La (4 at 3.50, 4 at 3.57 and 2 at 3.79 Å) and 2 Y at 3.64 Å [YN₆ octahedron]", "N1": "1 Y at 2.48 Å and 5 La (2 at 2.50, 2 at 2.52 and 1 at 2.84 Å)", "N2": "4 La (1 at 2.43, 1 at 2.55 and 2 at 2.73 Å) and 2 Y at 2.53 Å"}, "lowest_mixture_of_other_formulas": [{"formula": "La4N3", "space_group": "R-3m", "share_of_atoms": 0.7, "formation_energy_eV_per_atom": -1.336, "structure_is_from": "OQMD"}, {"formula": "YN", "space_group": "Fm-3m", "share_of_atoms": 0.2, "formation_energy_eV_per_atom": -1.959, "structure_is_from": "the Materials Project"}, {"formula": "La", "share_of_atoms": 0.1}], "energy_above_that_mixture_meV_per_atom": 65}, "structure": {"cell": {"a": 16.111, "b": 3.639, "c": 7.586, "beta": 102.3}, "sites": [["La", "2a", 0, 0, 0], ["La", "4i", 0.338, 0, 0.6533], ["La", "4i", 0.3457, 0, 0.2001], ["Y", "2c", 0, 0, 0.5], ["N", "4i", 0.1573, 0, 0.5747], ["N", "4i", 0.5001, 0, 0.2692]], "relaxed_in": "r²SCAN", "before_relaxation": {"source": "a calculated one from the Alexandria database", "space_group": "C2/m", "cell": {"a": 16.094, "b": 3.641, "c": 7.583, "beta": 102.31}, "sites": [["La", "2a", 0, 0, 0], ["La", "4i", 0.3381, 0, 0.6536], ["La", "4i", 0.3457, 0, 0.2009], ["Y", "2c", 0, 0, 0.5], ["N", "4i", 0.1584, 0, 0.5745], ["N", "4i", 0.4997, 0, 0.2656]]}}, "notes_on_the_results": {"notes": ["Through its 4 N, La1 shares edges with 2 La and 2 Y, and corners with 8 La (La–N–La 90 to 91°) and 4 Y. Through its 4 N, La2 shares edges with 3 La and 2 Y, and corners with 9 La (La–N–La 91 to 179°) and 1 Y. Through its 3 N, La3 shares edges with 1 La and 2 Y, and corners with 9 La (La–N–La 90 to 179°). Through its 6 N, Y shares edges with 10 La and 2 Y, and corners with 6 La.", "The magnetic order is undecided, since no order with opposed spins was tried. DFT often gives a metal weak moments that the real one lacks, so this one's may not be real."]}, "run_times": {"relaxation_and_ground_state": ["The learned potential PET-MAD, first guess at the structure, which DFT may not use (10 atoms): 14 s on 4 vCPUs (AMD EPYC).", "r²SCAN single point, 2 runs (10 atoms): 17 s (160 k-points, light settings) and 27 s (60 k-points, spin-polarised) on 4 vCPUs (AMD EPYC).", "r²SCAN single point, 4 runs (10 atoms): from 13 s (450 k-points) to 63 s (450 k-points, spin-polarised) on 16 vCPUs (AMD EPYC), summing to 1.8 min.", "r²SCAN relaxation, 2 runs (10 atoms, 200 k-points): 20 s (4 steps) and 36 s (spin-polarised, 5 steps) on 16 vCPUs.", "r²SCAN single point with band energies (10 atoms, 450 k-points, bands at 282 k-points, spin-polarised): 71 s on 16 vCPUs (AMD EPYC).", "Together these used 66 vCPU-minutes."]}}